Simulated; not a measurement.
{"material": "amorphous Ti₀.₈Hf₀.₂O₂ on monolayer WS₂", "family": "amorphous insulators on monolayer channels", "design": {"channel": "WS2", "host": "Ti", "guest": "Hf", "share": 0.2, "nitrogen": 0}, "what": "one cell of amorphous Ti₀.₈Hf₀.₂O₂", "formula": "Hf7Ti28O70", "method": "Quenched from the melt with the learned potential PET-MAD, which also gave the vibrations, and relaxed with its cell in r²SCAN (our DFT code). The gap with vibrations is from one snapshot, so its difference from the gap at rest is noisy. A gap is at Γ. It passes over one filled level for every 20 anions, and up to as many empty ones that are spread over fewer than ten atoms. The number of empty levels that are passed over is 1 in r²SCAN, 0 in HSE06, and in dielectric-dependent PBE0 0 at rest and 1 in the snapshot. So those four gaps may not all end on the same level. With no empty level passed over in each, and the same filled ones, the gaps would be 3.31, 4.52, 4.90 and 4.48 eV. Our DFT code is version 0.2.0, and VASP is version 6.6.1, in our patched build r10. PET-MAD gives forces in two ways, as the gradient of its energy and by a quicker direct prediction, which needn't agree with it. This cell was quenched with the gradient, and the glasses in the method's own check against measurements with the direct forces. The optical permittivity is from r²SCAN in VASP.", "check_against_measurements": {"summary": "This method failed its check, against 20 barriers for holes by photoemission on MoS₂ and WS₂ of one or more layers. A change of insulator was 1.31 eV off (root mean square), where 0.5 was allowed and predicting no change gives 1.28. The values were 1.0 eV off, and the worst, one each of TiO₂ and ZnO, 2.5 eV. Three changes of channel on silica were 0.95 eV off, against 0.57. Six conduction edges by internal photoemission were from 0.4 eV too low to 1.4 eV too high. These figures are from before hydrogen was tethered to the anions in the melt. The channel's gap, which the barrier for electrons subtracts, is unchecked, as are the density, the permittivity and the bonds.", "properties": {}}, "caveats": ["By our own rule, a cell is partly crystallised if its cations' strongest Bragg peak is over half a perfect crystal's. Glassy ones have 0.15 to 0.4 of it, and some lie between.", "The hybrid's gaps of these glasses can miss those of real films by about 2 eV either way. Silica's is 9.9 eV against a measured 8.9 (Afanas'ev and Stesmans, 2000)."], "quench_ps": 14.1, "partly_crystallised": false, "density_g_cm3": 4.577, "optical_permittivity_zz": 4.746, "gap_ev": {"r2scan": 3.395, "hse06": 4.517, "dielectric_dependent_pbe0": 4.902, "dielectric_dependent_pbe0_with_vibrations": 4.55}, "cations": {"Hf": {"anions_around": 6.571, "median_bond_angstrom": 2.107}, "Ti": {"anions_around": 5.429, "median_bond_angstrom": 1.914}}, "largest_force_left_ev_angstrom": 0.033, "structure_from_learned_potential": {"lattice_angstrom": [[11.143, 0.0, 0.0], [0.0, 11.143, 0.0], [0.0, 0.0, 11.143]], "sites_fractional": [["O", 0.6453, 0.8155, 0.3783], ["Hf", 0.9741, 0.4811, 0.2065], ["Ti", 0.0445, 0.8675, 0.7735], ["O", 0.8341, 0.4326, 0.5936], ["Ti", 0.1196, 0.9763, 0.0213], ["Ti", 0.3317, 0.1796, 0.4049], ["O", 0.73, 0.2557, 0.4129], ["O", 0.708, 0.9069, 0.5994], ["O", 0.7512, 0.9439, 0.089], ["O", 0.3007, 0.1486, 0.5697], ["O", 0.5071, 0.8005, 0.7359], ["O", 0.9352, 0.7795, 0.6828], ["O", 0.7751, 0.0653, 0.2936], ["Ti", 0.6165, 0.1539, 0.2977], ["O", 0.1002, 0.5125, 0.6098], ["Ti", 0.6362, 0.191, 0.7766], ["Hf", 0.8953, 0.188, 0.368], ["Ti", 0.193, 0.6406, 0.5668], ["Hf", 0.4813, 0.4586, 0.9223], ["Ti", 0.2888, 0.4875, 0.14], ["O", 0.8816, 0.8696, 0.3357], ["O", 0.7601, 0.1983, 0.6685], ["O", 0.0092, 0.8718, 0.1325], ["O", 0.0898, 0.0194, 0.6429], ["O", 0.5571, 0.0119, 0.2271], ["Ti", 0.2166, 0.3378, 0.8818], ["Ti", 0.5225, 0.6523, 0.6718], ["O", 0.186, 0.0932, 0.1072], ["O", 0.6868, 0.6662, 0.6215], ["Ti", 0.4683, 0.9196, 0.3608], ["O", 0.1562, 0.9928, 0.8608], ["O", 0.6662, 0.2394, 0.1573], ["O", 0.0832, 0.7296, 0.476], ["O", 0.4965, 0.1365, 0.6883], ["O", 0.2805, 0.5797, 0.4498], ["Ti", 0.9853, 0.4247, 0.5349], ["O", 0.6125, 0.4577, 0.4852], ["Ti", 0.6556, 0.5696, 0.1585], ["Ti", 0.8905, 0.9714, 0.1978], ["O", 0.2289, 0.643, 0.134], ["O", 0.7989, 0.5057, 0.192], ["O", 0.9547, 0.2958, 0.2268], ["O", 0.1716, 0.7862, 0.6984], ["Ti", 0.3273, 0.7879, 0.7626], ["Ti", 0.112, 0.2222, 0.1843], ["O", 0.3525, 0.9562, 0.7275], ["O", 0.32, 0.7289, 0.9085], ["O", 0.364, 0.3956, 0.7855], ["O", 0.9521, 0.0565, 0.0109], ["Ti", 0.7038, 0.304, 0.0194], ["O", 0.635, 0.459, 0.0288], ["O", 0.9863, 0.2366, 0.7818], ["O", 0.5737, 0.33, 0.6761], ["O", 0.9086, 0.9938, 0.7839], ["O", 0.221, 0.8487, 0.0747], ["Ti", 0.4019, 0.282, 0.6643], ["O", 0.2018, 0.2297, 0.318], ["Ti", 0.9634, 0.4902, 0.9045], ["Ti", 0.6581, 0.6601, 0.4385], ["O", 0.6783, 0.7223, 0.1269], ["O", 0.0422, 0.7972, 0.9217], ["O", 0.5511, 0.5603, 0.8008], ["Ti", 0.0861, 0.731, 0.0837], ["O", 0.112, 0.453, 0.8426], ["O", 0.4386, 0.5862, 0.0591], ["O", 0.8754, 0.3635, 0.981], ["O", 0.0125, 0.6665, 0.2334], ["O", 0.6361, 0.0221, 0.8092], ["O", 0.1446, 0.4071, 0.1702], ["O", 0.9884, 0.4807, 0.3864], ["Hf", 0.438, 0.4949, 0.4177], ["Ti", 0.7411, 0.9463, 0.449], ["Ti", 0.9508, 0.2103, 0.9328], ["O", 0.8667, 0.5732, 0.8127], ["O", 0.3442, 0.6482, 0.6722], ["O", 0.0015, 0.0854, 0.2545], ["O", 0.3806, 0.442, 0.2577], ["O", 0.581, 0.5784, 0.3045], ["O", 0.4985, 0.6473, 0.5039], ["O", 0.0062, 0.5766, 0.0343], ["O", 0.8224, 0.6513, 0.4293], ["O", 0.3208, 0.3879, 0.0046], ["O", 0.3808, 0.3527, 0.52], ["Ti", 0.3678, 0.7493, 0.0667], ["Hf", 0.5346, 0.9615, 0.6423], ["Hf", 0.9322, 0.1171, 0.6507], ["Ti", 0.9573, 0.7244, 0.378], ["O", 0.2566, 0.2087, 0.7832], ["O", 0.8758, 0.0489, 0.4946], ["O", 0.0985, 0.2633, 0.9937], ["O", 0.4965, 0.8503, 0.0136], ["O", 0.5722, 0.2877, 0.9099], ["O", 0.7692, 0.174, 0.9199], ["Ti", 0.2327, 0.0646, 0.7056], ["Hf", 0.7789, 0.9726, 0.9095], ["O", 0.7573, 0.8033, 0.8574], ["O", 0.595, 0.0372, 0.4514], ["Ti", 0.8034, 0.7088, 0.7373], ["O", 0.3448, 0.029, 0.3531], ["Ti", 0.6988, 0.3471, 0.5562], ["Ti", 0.5924, 0.865, 0.1378], ["O", 0.449, 0.8072, 0.2293], ["O", 0.4802, 0.2276, 0.3421], ["O", 0.4386, 0.8798, 0.513], ["O", 0.9869, 0.2545, 0.5188]]}, "structure_after_r2scan": {"lattice_angstrom": [[10.694, -0.278, 0.047], [-0.278, 11.225, 0.045], [0.047, 0.045, 11.22]], "sites_fractional": [["O", 0.6541, 0.8216, 0.3786], ["Hf", 0.971, 0.4708, 0.2107], ["Ti", 0.0297, 0.8617, 0.7932], ["O", 0.8274, 0.4373, 0.6055], ["Ti", 0.141, 0.9834, 0.0353], ["Ti", 0.3179, 0.1814, 0.4074], ["O", 0.7371, 0.2514, 0.4198], ["O", 0.7287, 0.9529, 0.6032], ["O", 0.7642, 0.9505, 0.0937], ["O", 0.274, 0.1452, 0.5684], ["O", 0.5095, 0.8088, 0.7163], ["O", 0.9167, 0.7735, 0.7031], ["O", 0.7875, 0.0768, 0.297], ["Ti", 0.6201, 0.1611, 0.3033], ["O", 0.0985, 0.5197, 0.5991], ["Ti", 0.619, 0.1921, 0.778], ["Hf", 0.9191, 0.2086, 0.3765], ["Ti", 0.1987, 0.6418, 0.5463], ["Hf", 0.4928, 0.4673, 0.9083], ["Ti", 0.2995, 0.4897, 0.1315], ["O", 0.8851, 0.8811, 0.3361], ["O", 0.7507, 0.2012, 0.675], ["O", 0.0304, 0.8744, 0.1529], ["O", 0.0648, 0.9986, 0.6637], ["O", 0.5625, 0.0132, 0.2322], ["Ti", 0.2128, 0.3401, 0.8733], ["Ti", 0.5191, 0.6601, 0.6578], ["O", 0.2177, 0.1066, 0.1071], ["O", 0.6911, 0.6843, 0.6052], ["Ti", 0.4522, 0.9273, 0.3554], ["O", 0.1541, 0.9928, 0.8723], ["O", 0.6571, 0.2458, 0.1616], ["O", 0.095, 0.7463, 0.4712], ["O", 0.4883, 0.143, 0.6651], ["O", 0.2763, 0.5733, 0.4281], ["Ti", 0.9806, 0.4121, 0.5471], ["O", 0.6104, 0.4483, 0.4784], ["Ti", 0.6521, 0.5715, 0.1498], ["Ti", 0.9095, 0.9873, 0.1982], ["O", 0.2447, 0.6456, 0.122], ["O", 0.7943, 0.498, 0.1876], ["O", 0.9503, 0.2842, 0.2017], ["O", 0.158, 0.7843, 0.7204], ["Ti", 0.3237, 0.7927, 0.7581], ["Ti", 0.1167, 0.2241, 0.1724], ["O", 0.3443, 0.9584, 0.7177], ["O", 0.3463, 0.7366, 0.9035], ["O", 0.3623, 0.4051, 0.7748], ["O", 0.9792, 0.0674, 0.0457], ["Ti", 0.6976, 0.3005, 0.0183], ["O", 0.6466, 0.4606, 0.0138], ["O", 0.9823, 0.2008, 0.7881], ["O", 0.5679, 0.3367, 0.683], ["O", 0.8798, 0.9802, 0.8195], ["O", 0.2411, 0.8519, 0.0708], ["Ti", 0.3887, 0.284, 0.6608], ["O", 0.1968, 0.2434, 0.3204], ["Ti", 0.9622, 0.4848, 0.9109], ["Ti", 0.6662, 0.6675, 0.4297], ["O", 0.6997, 0.7231, 0.1388], ["O", 0.0361, 0.7866, 0.9415], ["O", 0.5696, 0.5752, 0.7865], ["Ti", 0.0922, 0.7313, 0.0883], ["O", 0.1022, 0.4465, 0.8277], ["O", 0.465, 0.5935, 0.0543], ["O", 0.8723, 0.351, 0.9756], ["O", 0.0258, 0.6537, 0.2416], ["O", 0.6018, 0.0241, 0.8038], ["O", 0.1507, 0.4092, 0.1691], ["O", 0.9662, 0.413, 0.3861], ["Hf", 0.4379, 0.486, 0.4065], ["Ti", 0.7549, 0.9631, 0.4392], ["Ti", 0.9414, 0.1924, 0.9375], ["O", 0.8541, 0.5595, 0.8252], ["O", 0.336, 0.6559, 0.6604], ["O", 0.0236, 0.0944, 0.2699], ["O", 0.3963, 0.4357, 0.2418], ["O", 0.5855, 0.5815, 0.301], ["O", 0.4991, 0.6388, 0.4944], ["O", 0.0122, 0.5681, 0.0406], ["O", 0.8387, 0.6487, 0.4164], ["O", 0.3237, 0.4027, 0.9918], ["O", 0.3649, 0.3505, 0.5159], ["Ti", 0.3846, 0.754, 0.0633], ["Hf", 0.5312, 0.9719, 0.6254], ["Hf", 0.8973, 0.0861, 0.6625], ["Ti", 0.969, 0.7419, 0.3668], ["O", 0.258, 0.2091, 0.7808], ["O", 0.8989, 0.0561, 0.4858], ["O", 0.102, 0.2682, 0.9897], ["O", 0.5405, 0.8639, 0.0171], ["O", 0.5607, 0.2884, 0.9078], ["O", 0.7538, 0.1606, 0.9312], ["Ti", 0.2172, 0.061, 0.7093], ["Hf", 0.7203, 0.9465, 0.9144], ["O", 0.7268, 0.781, 0.8624], ["O", 0.5898, 0.0353, 0.4477], ["Ti", 0.7829, 0.6859, 0.7504], ["O", 0.3284, 0.0301, 0.3504], ["Ti", 0.6929, 0.3447, 0.5583], ["Ti", 0.6141, 0.8656, 0.1593], ["O", 0.4493, 0.8077, 0.2242], ["O", 0.4795, 0.2285, 0.353], ["O", 0.4267, 0.8752, 0.5045], ["O", 0.9854, 0.2493, 0.551]]}, "run_times": ["r²SCAN and HSE06 on the channel in our DFT code, 2 runs (3 to 12 atoms): 22 to 28 s each on 16 vCPUs (AMD EPYC, Intel Xeon).", "melt and quench of the film with PET-MAD, 16 runs (132 atoms): 1,575 to 3,360 s each on 4 vCPUs (AMD EPYC).", "relaxation of the sheet on the film with PET-MAD and D3, 16 runs (168 atoms): 406 to 713 s each on 4 vCPUs (AMD EPYC).", "r²SCAN+rVV10 relaxation of the stack in our DFT code, 16 runs (168 atoms): 66 to 275 s each on 16 vCPUs (AMD EPYC, Intel Xeon).", "melt, quench and vibrations of the glass with PET-MAD, on its energy's gradient, 6 runs (105 atoms): 3,963 to 4,126 s each on 4 vCPUs (AMD EPYC).", "r²SCAN relaxation of the glass in our DFT code, 6 runs (105 atoms): 159 to 551 s each on 16 vCPUs (AMD EPYC, Intel Xeon).", "levels of the glass in our DFT code, once with HSE06 and twice with dielectric-dependent PBE0, 6 runs (105 atoms): 315 to 553 s each on 16 vCPUs (AMD EPYC, Intel Xeon)."]}